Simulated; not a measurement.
{"formula": "KScF4", "space_group": "C2/m", "property": "refractive index and optical absorption", "method": {"name": "r²SCAN by independent particles, moved to HSE06's gap, without excitons, local fields, phonons or spin–orbit coupling", "program": "dft", "known_error": "In our tests on 54 crystals with direct gaps over 1.2 eV, it missed the refractive index measured below the gap by 3% on average, while Abbe numbers were about a quarter too high, and absorption near the edge was often only half the measured."}, "notes": ["The onsets rest on HSE06's gap, which is too narrow in such halides, and leave out excitons, which lower a real edge and so take back part of that error. In our tests on five, that gap lay from 1.5 eV under the measured edge of absorption to 0.3 above it.", "The remaining notes are on the crystal's structure and ground state.", "The gap of a halide in r²SCAN is typically 25 to 35% too narrow, by our tests."], "values": {"refractive_index_at_long_wavelengths": 1.41, "electronic_permittivity": 2.0, "refractive_index_at_589_nm": 1.42, "refractive_index_at_589_nm_by_polarisation": {"along b": 1.41, "at 20° from c": 1.42, "at 38° from a": 1.43}, "birefringence_at_long_wavelengths": 0.027, "birefringence_at_589_nm": 0.028, "abbe_number": 86, "onset_of_direct_absorption_at_1_per_μm_eV": 9.03, "onset_above_band_gap_eV": 0.3, "onset_of_direct_absorption_at_10_per_μm_eV": 9.35, "direct_absorption_at_589_nm_per_μm": 0, "efficiency_of_an_ideal_solar_cell_0.5_μm_thick_by_direct_absorption_percent": 0.0}, "structure": {"cell": {"a": 15.524, "b": 4.08, "c": 13.325, "beta": 108.08}, "sites": [["K", "4i", 0.2446, 0, 0.1357], ["K", "4i", 0.3623, 0, 0.6357], ["Sc", "4i", 0.0268, 0, 0.8603], ["Sc", "4i", 0.1215, 0, 0.6144], ["F", "2a", 0, 0, 0], ["F", "2c", 0, 0, 0.5], ["F", "4i", 0.0449, 0, 0.7158], ["F", "4i", 0.1041, 0, 0.2175], ["F", "4i", 0.1606, 0, 0.929], ["F", "4i", 0.1794, 0, 0.504], ["F", "4i", 0.2344, 0, 0.7326], ["F", "4i", 0.3813, 0, 0.3815], ["F", "4i", 0.4715, 0, 0.1441]], "relaxed_in": "r²SCAN", "starting_structure": "a measured one from the Crystallography Open Database"}, "ground_state": {"method": "r²SCAN", "program": "dft", "energy_above_hull_meV_per_atom": 11, "magnetic_order": "none"}, "notes_on_the_results": {"notes": ["Every transition is moved up by 1.78 eV, which makes the least direct gap 8.72 eV, as in HSE06. That is also its band gap.", "The transition across r²SCAN's least direct gap, at Γ, is forbidden or nearly so: its Kane energy 2|p|²/m is under 0.01 eV. The first transition at that point whose mean Kane energy is 1 eV or more lies 0.67 eV higher.", "Direct absorption that is under 1 per μm, but can still matter in a thick piece, begins at the least direct gap of 8.72 eV.", "Some polarisation reaches 1 per μm at 9.00 eV, and at 9.17 eV all of them do, a spread of 0.18 eV. The first polarisation lies at 21° from c and the last along b, 90° apart. In between, the strongest absorption falls back to 1.1 per μm, at 9.16 eV.", "Up to 16 eV, the mean ε₂, smoothed, has peaks of 2.1 at 10.1 eV, 2.6 at 12.5 eV and 1.3 at 14.9 eV."]}, "run_times": {"this_property": ["HSE06 single point with band energies (24 atoms, 25 k-points, bands at 6 k-points): 34 s on 16 vCPUs (AMD EPYC).", "r²SCAN single point with independent-particle optics, 2 runs (24 atoms, 60 k-points): 17 s (1 k-point for the optics, 80 empty bands) and 3.4 min (113 empty bands) on 16 vCPUs (AMD EPYC).", "Together these used 67 vCPU-minutes."]}}